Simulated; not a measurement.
{"formula": "AuSbS2", "space_group": "R-3m", "property": "Mössbauer parameters", "of": {"nucleus": "121Sb"}, "method": {"name": "r²SCAN+rVV10", "program": "dft", "known_error": "In our tests its isomer shifts missed 16 measured ones by 0.5 mm/s on average, and its quadrupole couplings missed 83 measured ones of various elements, three of them Sb's, by 10% in the median."}, "notes": ["The parameters are for atoms at rest. Velocities are for the γ ray of 37.13 keV. The coupling is eQVzz, for the ground level's tabulated quadrupole moment Q of −543 mb (Stone, IAEA, INDC(NDS)-0833, 2021).", "The isomer shift is against InSb, from the density at the nucleus by a straight line that is fitted to the measured shifts of 16 sites. In our tests that line put InSb itself at +0.47 mm/s, and not at zero. How well it ranks similar crystals hasn't been tested.", "Spin–orbit coupling is left out, which can move the gradients at and beside Au and Sb. In our tests it moved some heavy elements' by next to nothing, and Bi's in Bi₂Se₃ by over half.", "The remaining notes are on the crystal's structure and ground state.", "Without spin–orbit coupling, a narrow gap in r²SCAN+rVV10 of a compound of Sb, Te, Hg or Tl can be too wide as well as too narrow."], "caution": "The crystal's structure or ground state is in some doubt; see the notes after the results.", "values": {"sites": {"Sb": {"isomer_shift_mm_per_s": -9.18, "quadrupole_coupling_mm_per_s": -0.54, "Vzz_1e21_V_per_m2": 1.24, "asymmetry": 0, "Vzz_axis": "along c"}}}, "structure": {"cell": {"a": 4.031, "c": 22.321}, "sites": [["Au", "3a", 0, 0, 0], ["Sb", "3b", 0, 0, 0.5], ["S", "6c", 0, 0, 0.1015]], "relaxed_in": "r²SCAN+rVV10", "starting_structure": "a calculated one from the Alexandria database"}, "ground_state": {"method": "r²SCAN+rVV10", "program": "dft", "energy_above_hull_meV_per_atom": 138, "magnetic_order": "none"}, "notes_on_the_results": {"notes": ["By Löwdin's projections, Sb's valence shell holds 1.96 s and 2.24 p electrons, of which the p orbital along the axis of Vzz holds 0.74 electrons, and the two across it 0.75 each on average. These counts move charge from anions to cations, so they compare only between sites with like neighbours, and to about 0.03 electron. In our tests an imbalance of under 0.2 electron followed the gradient poorly. In a few test crystals an s electron was worth about −19 mm/s of shift, and a p electron +1.", "The remaining notes are on the crystal's structure and ground state.", "Another structure of this formula, one built by analogy in space group C2/c, lies 92 meV per atom below the crystal."]}, "run_times": {"this_property": ["r²SCAN+rVV10 single point with electric field gradients (4 atoms, 400 k-points): 12 s on 4 vCPUs (Intel Xeon).", "r²SCAN+rVV10 single point (4 atoms, 400 k-points): 10 s on 4 vCPUs (Intel Xeon).", "Together these used 88 vCPU-seconds."]}}